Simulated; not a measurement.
{"formula": "Y3ScAg4", "space_group": "P4/mmm", "property": "orbital make-up of the electronic states", "method": {"name": "r²SCAN, with Löwdin's projections of the states", "program": "our DFT code", "known_error": "In our tests on 61 crystals, our DFT code and VASP agreed within 0.05 eV on a centre and 1 point on a share nine times in ten, but another choice of orbitals often changes a share by 10 to 60% of itself, and typically moves a centre by 0.1 eV, or by 0.3 for an early metal's d and 0.7 for a metal's p."}, "notes": ["Our DFT code projects the states on free atoms' orbitals, made orthogonal by Löwdin's method, and our own script averages over energy, so counts and shares are approximate.", "A shell's centre is the mean energy of the middle 80% of its filled states, over all its element's atoms, and its marks are the means around their 10% and 90% points. Its count includes its share of the bonds, so a formally empty shell has one too.", "Energies are from the Fermi level, and states are counted down to −12 eV, or −17 for Y 4d and Sc 3d. A shell may have gaps between its marks, so its centre is a mean and needn't be a level. Weight in a distant band can pull a mark far out, and the centre too.", "Densities of states are of both spins, and are converged to about 5%, except beside narrow peaks and in dips. Those at the Fermi level are averaged over about 0.1 eV, so beside a steep edge they take in its tail.", "The rest of the states lies in shells that aren't named, such as most elements' outer s, or in no orbital, as between the atoms. Most metals' empty p shells aren't projected on, so their neighbours' counts and shares take in part of that weight.", "The d shells of Y and Sc are wide enough to take in part of the neighbours' states, so their weight in the filled states and at the Fermi level can be too high."], "structure": {"cell": {"a": 3.57, "c": 14.327}, "sites": [["Y", "1a", 0, 0, 0], ["Y", "2g", 0, 0, 0.2573], ["Sc", "1b", 0, 0, 0.5], ["Ag", "2h", 0.5, 0.5, 0.128], ["Ag", "2h", 0.5, 0.5, 0.3908]], "relaxed_in": "r²SCAN", "starting_structure": "a calculated one from the Alexandria database"}, "values": {"filled_shells": {"Y 4d": {"electrons_per_atom": 2.2, "centre_eV": -1.9, "lower_mark_eV": -5.3, "upper_mark_eV": -0.3}, "Sc 3d": {"electrons_per_atom": 1.8, "centre_eV": -1.67, "lower_mark_eV": -5.3, "upper_mark_eV": -0.2}, "Ag 4d": {"electrons_per_atom": 9.7, "centre_eV": -5.25, "lower_mark_eV": -5.6, "upper_mark_eV": -4.7}}, "states_at_the_fermi_level_per_eV_per_atom": 0.59, "mean_states_per_eV_per_atom_in_ranges_from_the_fermi_level": {"−1.5 to 0 eV": 0.59, "−0.3 to 0 eV": 0.63, "0 to 0.3 eV": 0.63, "0 to 1.5 eV": 0.94}, "shares_at_the_fermi_level_percent": {"Y 4d": 48, "Sc 3d": 20, "Ag 4d": 5, "the rest": 27}, "states_at_the_fermi_level_per_eV_per_atom_of_its_element": {"Y 4d": 0.77, "Sc 3d": 0.97, "Ag 4d": 0.056}}, "ground_state": {"method": "r²SCAN", "program": "our DFT code", "energy_above_hull_meV_per_atom": 8, "magnetic_order": "none"}, "notes_on_the_results": {"notes": ["Within 1.5 eV of the Fermi level the density of states, per eV and atom and averaged over about 0.1 eV, is highest (1.90) at +0.60 eV. It stays above half of that from +0.33 to +0.78 eV. Within 1.5 eV of the Fermi level it is lowest (0.16) at +1.00 eV."]}, "run_times": {"this_property": ["Our DFT code, r²SCAN single point with density of states (8 atoms, 300 k-points, 1,620-point k-mesh for the density of states): 13 s on 16 vCPUs (AMD EPYC)."]}}